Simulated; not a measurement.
{"formula": "SrGd2O4", "space_group": "Pnma", "property": "core-level binding energy in X-ray photoemission", "of": {"line": "Gd 3d5/2"}, "method": {"name": "HSE06 without the valence electrons' spin–orbit coupling, with a core electron taken out of one atom in a supercell of 84 atoms, and the valence electrons relaxed (ΔSCF), but with at most seven electrons in that atom's 4f shell", "program": "The DFT code for the core holes, with the earlier builds' PAW data, and the DFT code for the rest", "known_error": "In our tests without moments, this calculation in HSE06 put 15 measured lines of elements past Ti too low by 0.4 to 2.8 eV. From a many-body calculation of the free atom, the DFT code estimates that HSE06 puts this level 5.1 eV (0.43%) too low, which isn't added."}, "notes": ["The spins were started in the crystal's antiferromagnetic order. The calculated moment on Gd, if it is real, would split the line into a multiplet. The hole's spin is lined up with it in the cheaper way, and only that one energy is given. Whether the hole leaves its atom in the same spin state isn't checked.", "The hole leaves the supercell charged. The DFT code adds 0.41 eV for its periodic images, with the electrons' permittivity of 4.4 to 4.7 that it gives in PBEsol.", "Counted from the valence band's top, an energy tells as much of that top as of the atom's charge, and a spectrum that is counted from the Fermi level would lie higher.", "A real line of Gd is often split, since a hole can change the filling of the f shell or couple to it, and this gives only one energy for it.", "The sites of Gd are numbered as the structure lists them, and a value without a site is the mean over its atoms.", "The energies are the calculation's own, with no measured line to set their scale. In the supercell, the DFT code's search for a lower state of the electrons was off. Satellites, vibrations and surfaces are left out.", "The remaining notes are on the crystal's structure and ground state.", "The gap in r²SCAN is typically 20 to 30% too narrow, by our tests.", "r²SCAN can choose the wrong magnetic order, or give one to a crystal that really has none."], "values": {"binding_energy_from_the_valence_band_top_eV": 1179.44, "binding_energy_from_the_valence_band_top_by_site_eV": {"Gd1": 1179.58, "Gd2": 1179.3}, "counted_from": "the valence band's top"}, "structure": {"cell": {"a": 10.13, "b": 3.47, "c": 12.055}, "sites": [["Sr", "4c", 0.2507, 0.25, 0.1487], ["Gd", "4c", 0.4177, 0.25, 0.3888], ["Gd", "4c", 0.4255, 0.25, 0.8876], ["O", "4c", 0.0094, 0.25, 0.284], ["O", "4c", 0.1302, 0.25, 0.5185], ["O", "4c", 0.2145, 0.25, 0.8195], ["O", "4c", 0.4274, 0.25, 0.5793]], "relaxed_in": "r²SCAN", "starting_structure": "a measured one from the Crystallography Open Database"}, "ground_state": {"method": "r²SCAN", "program": "dft", "energy_above_hull_meV_per_atom": 0, "magnetic_order": "antiferromagnetic"}, "notes_on_the_results": {"notes": ["The 4f shell of the atom with the hole is limited to the seven electrons of Gd³⁺, as in the final state of the main line. The hole would otherwise draw in more. The limit also keeps the empty 4f orbitals out of ordinary bonding, which may make the energy a little too high.", "The same calculation in plain r²SCAN gives a mean of 1184.07 eV. Part of that difference is the core's own, and alike in all of the element's crystals."]}, "run_times": {"this_property": ["HSE06 single point (28 atoms, 12 k-points, spin-polarised): 82 s on 16 vCPUs (AMD EPYC).", "PBEsol DFPT permittivity and Born charges with their ground state (28 atoms, 24 k-points, further k-points of its own for the field's response, spin-polarised): 97 s on 16 vCPUs (AMD EPYC).", "pydefect, image-charge correction: 1 s on 4 vCPUs (AMD EPYC).", "r²SCAN single point (28 atoms, 12 k-points, spin-polarised): 35 s on 4 vCPUs (AMD EPYC).", "HSE06 ΔSCF core-level binding energy from a ground state and a core-hole run, 2 runs (84 atoms, 4 k-points, spin-polarised): 7.5 to 13 min each on 16 vCPUs (Intel Xeon).", "r²SCAN ΔSCF core-level binding energy from a ground state and a core-hole run, 2 runs (84 atoms, 4 k-points, spin-polarised): 62 s to 4.3 min each on 16 vCPUs (Intel Xeon).", "Together these used 7.7 vCPU-hours."]}}